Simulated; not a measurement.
{"formula": "Y3RhCu2", "space_group": "P-3m1", "property": "Bader charges", "method": {"name": "r²SCAN, with Bader's analysis of the density", "program": "our DFT code", "known_error": "In our tests on over 100 crystals, our DFT code's and VASP's mean charges of an element differed by 0.01 e in the median, and by about 0.3 e at most, in perchlorates, where our DFT code's match a calculation with all the electrons."}, "notes": ["A Bader charge is not an oxidation state: in a salt it's usually smaller, and in an alloy it also counts how the atoms share the space.", "Our own script averages the atoms' charges, and gives any maximum of the density on a bond between two like atoms of a non-metal or metalloid to those atoms.", "Electrons between the atoms, as in an electride, count as an atom's unless the density has a maximum there."], "values": {"mean_charges_e": {"Y": 1.55, "Rh": -2.07, "Cu": -1.29}, "mean_basin_volumes_Å3": {"Y": 15.9, "Rh": 29.2, "Cu": 23.0}}, "structure": {"cell": {"a": 4.868, "c": 5.988}, "sites": [["Y", "1a", 0, 0, 0], ["Y", "2d", "1/3", "2/3", 0.3381], ["Rh", "1b", 0, 0, 0.5], ["Cu", "2d", "1/3", "2/3", 0.8398]], "relaxed_in": "r²SCAN", "starting_structure": "a calculated one from the Alexandria database"}, "ground_state": {"method": "r²SCAN", "program": "our DFT code", "energy_above_hull_meV_per_atom": 23, "magnetic_order": "none"}, "run_times": {"this_property": ["Our DFT code, r²SCAN single point with Bader charges (6 atoms, 900 k-points): 19 s on 4 vCPUs (AMD EPYC)."]}}